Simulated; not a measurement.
{"formula": "Y(OH)3", "space_group": "P6_3/m", "property": "point defect", "of": {"defect": "O vacancy"}, "method": {"name": "HSE06 supercell at one k-point, with the atoms held where r²SCAN left them after a search in PBEsol, and corrected for its size", "program": "VASP 6.6.1, with our DFT code for the band gap and the permittivities, and pydefect 0.10.1 for the correction", "known_error": "Seven anion vacancies' levels were 0.5 eV from measured ones on average."}, "notes": ["Charges from +2 to 0 were calculated, in a supercell of 84 atoms whose images lie 9.5 Å apart. There, at one mean-value k-point, away from Γ, VASP relaxed five defect structures with PBEsol, and then, with r²SCAN, the best at each charge that the defect held. A relaxation stops, often at its first step in the second functional, once it is predicted to gain under 4 meV more in the first or 8 meV in the second, and that gain is counted. One that runs out of steps may have up to 50 meV left. The size correction (after Kumagai and Oba) uses a static permittivity of 7 to 43 by axis.", "The remaining notes are on the crystal's structure and ground state.", "The gap in r²SCAN is typically 20 to 30% too narrow, by our tests."], "caution": "Some of these results are doubtful; see the notes after them.", "structure": {"cell": {"a": 6.28, "c": 3.532}, "sites": [["Y", "2c", "1/3", "2/3", 0.25], ["O", "6h", 0.396, 0.0846, 0.25], ["H", "6h", 0.2767, 0.1381, 0.25]], "relaxed_in": "r²SCAN", "starting_structure": "a measured one from the Crystallography Open Database"}, "values": {"host_band_gap_eV": 5.55, "stable_charges": [2, 0], "further_charges_may_be_stable": true, "transition_levels": [{"charges": "+2/0", "above_valence_band_eV": 3.02, "below_conduction_band_eV": 2.53}]}, "ground_state": {"method": "r²SCAN", "program": "our DFT code", "energy_above_hull_meV_per_atom": 0, "magnetic_order": "none"}, "notes_on_the_results": {"notes": ["VASP then ran HSE06 on three of the defect's structures and on the perfect cell, with the atoms held. Those are the states that were stable in r²SCAN or might become so, and the hybrid hasn't tested any other charge. The valence-band top is the perfect cell's highest level, moved by r²SCAN's step from its k-point to the true top, and the gap of 5.6 eV is HSE06's by our DFT code.", "As the Fermi level rises through the gap, the defect's charge goes from +2 to 0. (+2/0) lies 3.02 eV above the valence-band top and 2.53 eV below the conduction-band bottom. It takes more than one electron at once (negative U), and there the charge +1 lies 1.65 eV higher. No negative state was found to be stable in the gap.", "Counting from the valence-band top, the study from r²SCAN's energies, in the same gap, has (+2/0) at 2.87 eV.", "At a charge of +2, one O atom nearby moves 1.4 Å, to lie between two empty sites, and then has 2 H at 0.97 to 1.03 Å. At a charge of 0, one H atom nearby moves 1.0 Å, into the empty site, and then has 3 H at 2.27 to 2.72 Å, 3 Y at 2.38 to 2.46 Å and 2 O at 2.65 Å.", "No run was made at a negative charge, since the search stops where PBEsol shows no level of the defect's own for more electrons, so such a state isn't ruled out.", "At a charge of 0 it has in effect become H on O's site beside a vacancy of H. No barrier to that change was calculated, so a plain vacancy may persist, with other levels. Only the nearest neighbours are listed, so longer bonds may be left out.", "HSE06 often makes so wide a gap too narrow, by a few tenths of an eV or, in the widest, by over 2 eV, so levels may lie further from one edge or both than is given, and one just inside the true gap may be missed.", "The remaining notes are on the crystal's structure and ground state.", "Learned potentials relaxed some other structures of this formula and put them higher, and DFT didn't calculate them, so one may still be lower."]}, "run_times": {"this_property": ["Our DFT code, r²SCAN single point (14 atoms, 112 k-points): 4 s on 4 vCPUs (Intel Xeon).", "Our DFT code, HSE06 single point (14 atoms, 54 k-points): 5 s on 16 vCPUs (Intel Xeon).", "Our DFT code, r²SCAN single point with band energies (14 atoms, 200 k-points, bands at 4 k-points): 6 s on 4 vCPUs (Intel Xeon).", "Our DFT code, r²SCAN DFPT Γ-point phonons, permittivity and Born charges with their ground state (14 atoms, 112 k-points, further k-points of its own for the field's response): 14 s on 16 vCPUs (AMD EPYC).", "pydefect, finite-size charge corrections, 9 runs: 2 to 3 s each on 4 vCPUs (AMD EPYC), summing to 23 s.", "Its runs, timed or not, include those on the perfect crystal, and the semilocal search for the defect's structures."]}}